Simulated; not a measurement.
{"series": "Ions by the loss of PMe3 from AuMeₙ(PMe3), in the gas", "what_changes": "the number of Me ligands, n", "about": "These values are gathered from the members' own records, and the series may have further members that aren't given here. A pair of members is compared in the methods that have both. The methods disagree on it if two put it in opposite orders, each by more than any stated margin, and it's otherwise too close to tell if one is within that margin. Signs are counted likewise. A percentage is null where the mean size is within the margin. Agreement between methods doesn't show that they're right.", "quantities": [{"quantity": "the threshold at 0 K of dissociative ionisation, in eV", "methods_and_checks": ["A threshold is the least energy that an electron has to bring for the parts at rest, with no barrier or resonance calculated, and a negative one means that the step gives out energy. Single points in PySCF, in a triple-zeta basis with diffuse functions (quadruple zeta for CCSD(T)), on ωB97X-D3(BJ) structures, with a shared spin–orbit shift and, unless the value is vertical, zero-point energy. A member may never have been made. Each ion has the lowest form that any start reached. Other isomers weren't searched for, and may lie lower. The check that follows covers only the members that are marked as within it. On 16 measured thresholds of dissociative ionisation (of halomethanes, three hydrides and three carbonyls), ωB97M-V is off by a mean of 0.25 eV (2.1%), which passes the limit of 3% that was set beforehand, as do its trends."], "members": [{"member": "e⁻ + Au(PMe3) → Au⁺ + PMe3 + 2 e⁻", "note": "ωB97M-V is 0.42 eV from CCSD(T) for this value, so the main value is unsure.", "ωB97M-V": 10.13, "PBE0-D3(BJ)": 10.73, "r²SCAN-D4": 11.33, "B2GP-PLYP-D3(BJ)": 10.71, "CCSD(T)": 10.55}, {"member": "e⁻ + AuMe(PMe3) → AuMe⁺ + PMe3 + 2 e⁻", "ωB97M-V": 11.19, "PBE0-D3(BJ)": 11.39, "r²SCAN-D4": 11.55, "B2GP-PLYP-D3(BJ)": 11.57, "CCSD(T)": 11.46}, {"member": "e⁻ + AuMe2(PMe3) → AuMe2⁺ + PMe3 + 2 e⁻", "ωB97M-V": 8.52, "PBE0-D3(BJ)": 8.59, "r²SCAN-D4": 8.62, "B2GP-PLYP-D3(BJ)": 8.54}, {"member": "e⁻ + AuMe3(PMe3) → AuMe3⁺ + PMe3 + 2 e⁻", "ωB97M-V": 10.02, "PBE0-D3(BJ)": 9.91, "r²SCAN-D4": 9.76, "B2GP-PLYP-D3(BJ)": 10.02, "CCSD(T)": 9.99}], "agreement": {"margin": 0.05, "all methods": {"on_each_member's_sign": {"agree": 4, "disagree": 0}, "on_each_pair's_order": {"agree": 6, "disagree": 0}}, "PBE0-D3(BJ) against ωB97M-V": {"on_each_member's_sign": {"agree": 4, "disagree": 0}, "on_each_pair's_order": {"agree": 6, "disagree": 0}, "mean_difference": 0.19, "mean_absolute_difference_as_percent_of_the_mean_size": 2.5, "mean_absolute_difference_in_changes_between_members_as_percent_of_their_mean_size": 27.8}, "r²SCAN-D4 against ωB97M-V": {"on_each_member's_sign": {"agree": 4, "disagree": 0}, "on_each_pair's_order": {"agree": 6, "disagree": 0}, "mean_difference": 0.35, "mean_absolute_difference_as_percent_of_the_mean_size": 4.8, "mean_absolute_difference_in_changes_between_members_as_percent_of_their_mean_size": 57.1}, "B2GP-PLYP-D3(BJ) against ωB97M-V": {"on_each_member's_sign": {"agree": 4, "disagree": 0}, "on_each_pair's_order": {"agree": 6, "disagree": 0}, "mean_difference": 0.245, "mean_absolute_difference_as_percent_of_the_mean_size": 2.5, "mean_absolute_difference_in_changes_between_members_as_percent_of_their_mean_size": 25.9}, "CCSD(T) against ωB97M-V": {"on_each_member's_sign": {"agree": 3, "disagree": 0}, "on_each_pair's_order": {"agree": 3, "disagree": 0}, "mean_difference": 0.22, "mean_absolute_difference_as_percent_of_the_mean_size": 2.3, "mean_absolute_difference_in_changes_between_members_as_percent_of_their_mean_size": 38.5}}}, {"quantity": "the threshold at 0 K of dissociative attachment, with the electron on what remains, in eV", "methods_and_checks": ["A threshold is the least energy that an electron has to bring for the parts at rest, with no barrier or resonance calculated, and a negative one means that the step gives out energy. Single points in PySCF, in a triple-zeta basis with diffuse functions (quadruple zeta for CCSD(T)), on ωB97X-D3(BJ) structures, with a shared spin–orbit shift and, unless the value is vertical, zero-point energy. A member may never have been made. Each ion has the lowest form that any start reached. Other isomers weren't searched for, and may lie lower. Thresholds of attachment aren't checked against measurements."], "members": [{"member": "e⁻ + Au(PMe3) → Au⁻ + PMe3", "ωB97M-V": -0.65, "PBE0-D3(BJ)": -0.61, "r²SCAN-D4": -0.53, "B2GP-PLYP-D3(BJ)": -0.66, "CCSD(T)": -0.89}, {"member": "e⁻ + AuMe(PMe3) → AuMe⁻ + PMe3", "ωB97M-V": 1.43, "PBE0-D3(BJ)": 1.45, "r²SCAN-D4": 1.42, "B2GP-PLYP-D3(BJ)": 1.55, "CCSD(T)": 1.38}, {"member": "e⁻ + AuMe2(PMe3) → AuMe2⁻ + PMe3", "ωB97M-V": -1.6, "PBE0-D3(BJ)": -1.37, "r²SCAN-D4": -1.26, "B2GP-PLYP-D3(BJ)": -1.43}, {"member": "e⁻ + AuMe3(PMe3) → AuMe3⁻ + PMe3", "ωB97M-V": 0.59, "PBE0-D3(BJ)": 0.71, "r²SCAN-D4": 0.65, "B2GP-PLYP-D3(BJ)": 0.76, "CCSD(T)": 0.61}], "agreement": {"margin": 0.05, "all methods": {"on_each_member's_sign": {"agree": 4, "disagree": 0}, "on_each_pair's_order": {"agree": 6, "disagree": 0}}, "PBE0-D3(BJ) against ωB97M-V": {"on_each_member's_sign": {"agree": 4, "disagree": 0}, "on_each_pair's_order": {"agree": 6, "disagree": 0}, "mean_difference": 0.103, "mean_absolute_difference_as_percent_of_the_mean_size": 9.6, "mean_absolute_difference_in_changes_between_members_as_percent_of_their_mean_size": 6.9}, "r²SCAN-D4 against ωB97M-V": {"on_each_member's_sign": {"agree": 4, "disagree": 0}, "on_each_pair's_order": {"agree": 6, "disagree": 0}, "mean_difference": 0.128, "mean_absolute_difference_as_percent_of_the_mean_size": 12.4, "mean_absolute_difference_in_changes_between_members_as_percent_of_their_mean_size": 10.7}, "B2GP-PLYP-D3(BJ) against ωB97M-V": {"on_each_member's_sign": {"agree": 4, "disagree": 0}, "on_each_pair's_order": {"agree": 6, "disagree": 0}, "mean_difference": 0.113, "mean_absolute_difference_as_percent_of_the_mean_size": 11.0, "mean_absolute_difference_in_changes_between_members_as_percent_of_their_mean_size": 5.7}, "CCSD(T) against ωB97M-V": {"on_each_member's_sign": {"agree": 3, "disagree": 0}, "on_each_pair's_order": {"agree": 3, "disagree": 0}, "mean_difference": -0.09, "mean_absolute_difference_as_percent_of_the_mean_size": 11.6, "mean_absolute_difference_in_changes_between_members_as_percent_of_their_mean_size": 12.5}}}]}